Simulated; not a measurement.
{"formula": "MnCr2AsO8", "space_group": "Cmmm", "property": "Bader charges", "method": {"name": "r²SCAN+U (U = 1.7 eV on Mn and 1 eV on Cr), with Bader's analysis of the density", "program": "our DFT code", "known_error": "In our tests on over 100 crystals, our DFT code's and VASP's mean charges of an element differed by 0.01 e in the median, and by about 0.3 e at most, in perchlorates, where our DFT code's match a calculation with all the electrons."}, "notes": ["Sites are numbered by element in the order of the structure's list, and are given only where an element's atoms differ by 0.05 e or more.", "A Bader charge is not an oxidation state: in a salt it's usually smaller, and in an alloy it also counts how the atoms share the space.", "Our own script averages the atoms' charges, and gives any maximum of the density on a bond between two like atoms of a non-metal or metalloid to those atoms.", "Electrons between the atoms, as in an electride, count as an atom's unless the density has a maximum there.", "The remaining notes are on the crystal's structure and ground state.", "r²SCAN+U can choose the wrong magnetic order, or give one to a crystal that really has none."], "caution": "The crystal's structure or ground state is in some doubt; see the notes after the results.", "values": {"mean_charges_e": {"Mn": 2.05, "Cr": 2.02, "As": 2.91, "O": -1.12}, "charges_of_unlike_sites_e": {"O1": -1.06, "O2": -1.17, "O3": -1.13}, "mean_basin_volumes_Å3": {"Mn": 6.7, "Cr": 7.0, "As": 5.9, "O": 10.8}}, "structure": {"cell": {"a": 6.2, "b": 6.302, "c": 5.788}, "sites": [["Mn", "2a", 0, 0, 0], ["Cr", "4l", 0, 0.5, 0.2483], ["As", "2d", 0, 0, 0.5], ["O", "4g", 0.3015, 0, 0], ["O", "4h", 0.2945, 0, 0.5], ["O", "8n", 0, 0.1889, 0.2572]], "relaxed_in": "r²SCAN+U (U = 1.7 eV on Mn and 1 eV on Cr)", "starting_structure": "a calculated one from the Alexandria database"}, "ground_state": {"method": "r²SCAN+U", "program": "our DFT code", "energy_above_hull_meV_per_atom": 13, "magnetic_order": "ferrimagnetic"}, "notes_on_the_results": {"notes": ["The remaining notes are on the crystal's structure and ground state.", "The crystal comes out as a metal with its U, which suits insulators: a U favours moments, and an order of charges or orbitals that would open a gap can be missed."]}, "run_times": {"this_property": ["Our DFT code, r²SCAN+U single point with Bader charges (12 atoms, 768 k-points, spin-polarised): 39 s on 16 vCPUs (AMD EPYC)."]}}